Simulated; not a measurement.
{"formula": "CaAgSn3", "space_group": "Cmmm", "property": "relaxed structure and formation energy", "method": {"name": "r²SCAN", "program": "dft", "known_error": "On alloys and other crystals with few anions or none in our tests, it missed measured formation enthalpies by 0.05 eV per atom and volumes by 1.5% on average. Its competing phases and elements may have used any of our builds. Put on one zero, their energies agreed within 0.13 meV per atom in nine of ten, but about one magnetic run in fifty ended in another state."}, "notes": ["A learned potential took the relaxation's first steps, and DFT finished it. No distortion of lower symmetry was looked for, except any that an order of spins or orbitals brings, so the crystal may be unstable against one.", "The values with spin–orbit coupling rest on a further run, with no atom moved. All the others leave it out.", "The hull is built from a list of measured and predicted phases of these elements, in the same method. Most of those were relaxed by a learned potential and then loosely by DFT, which in a few left the potential's cell as it was.", "In our tests the cohesive energies of 22 transition metals missed by 0.4 eV per atom on average, and a compound carries its elements' errors in proportion.", "The states at the Fermi level are averaged over about 0.1 eV.", "A label such as Sn1 counts that element's sites, in the structure's order.", "The formation energy is relative to fcc Ca, fcc Ag and grey Sn.", "Our list of phases has no other structure of this formula, so none was compared.", "r²SCAN puts grey tin, the reference for Sn, about 0.1 eV per atom too far below white tin, the metal (against the real difference in Mehl et al., arXiv:2010.07168). So a metal's formation energy can be about 0.1 eV too high for each Sn atom, as our fit to measured intermetallics also finds, with a wide scatter. That changes its energy above the hull only where elemental Sn is a competing phase."], "structure": {"cell": {"a": 4.631, "b": 25.432, "c": 4.612}, "sites": [["Ca", "4i", 0, 0.1695, 0], ["Ag", "4j", 0, 0.3839, 0.5], ["Sn", "4i", 0, 0.4439, 0], ["Sn", "4j", 0, 0.0565, 0.5], ["Sn", "4j", 0, 0.2807, 0.5]], "relaxed_in": "r²SCAN", "before_relaxation": {"source": "a calculated one from the Alexandria database", "space_group": "Cmmm", "cell": {"a": 4.66, "b": 25.855, "c": 4.609}, "sites": [["Ca", "4i", 0, 0.1683, 0], ["Ag", "4j", 0, 0.3827, 0.5], ["Sn", "4i", 0, 0.444, 0], ["Sn", "4j", 0, 0.0563, 0.5], ["Sn", "4j", 0, 0.2805, 0.5]]}}, "values": {"formation_energy_eV_per_atom": -0.238, "energy_above_hull_meV_per_atom": 101, "cohesive_energy_eV_per_atom": 3.19, "band_gap_eV": 0.0, "states_at_fermi_level_per_eV_per_atom": 0.3, "unenhanced_sommerfeld_coefficient_mJ_per_K2_per_mol_of_atoms": 0.72, "density_g_per_cm3": 6.16, "volume_Å3_per_atom": 27.16, "magnetic_order": "none", "formation_energy_with_spin_orbit_eV_per_atom": -0.239, "band_gap_with_spin_orbit_eV": 0.0, "states_at_fermi_level_with_spin_orbit_per_eV_per_atom": 0.3, "dimensions_of_bonding": 3, "is_polar": false, "nearest_neighbours_Å": {"Ag–Sn": 2.62, "Ca–Sn": 3.5}, "neighbours": {"Ca": "10 Sn at 3.50 to 3.70 Å and 4 Ag at 3.54 Å", "Ag": "5 Sn (1 at 2.62 and 4 at 2.77 Å) and 4 Ca at 3.54 Å", "Sn1": "2 Ag at 2.77 Å, 5 Sn (1 at 2.85 and 4 at 3.27 Å) and 2 Ca at 3.70 Å", "Sn2": "2 Ag at 2.77 Å, 5 Sn (1 at 2.87 and 4 at 3.27 Å) and 2 Ca at 3.69 Å", "Sn3": "1 Ag at 2.62 Å, 2 Sn at 2.79 Å and 6 Ca (4 at 3.50 and 2 at 3.65 Å)"}, "lowest_mixture_of_other_formulas": [{"formula": "CaAgSn", "space_group": "Imm2", "share_of_atoms": 0.6, "formation_energy_eV_per_atom": -0.566, "structure_is_by_analogy": true}, {"formula": "Sn", "share_of_atoms": 0.4}], "energy_above_that_mixture_meV_per_atom": 101}, "notes_on_the_results": {"notes": ["No moments survive from a start with parallel spins."]}, "run_times": {"relaxation_and_ground_state": ["The learned potential PET-MAD, first guess at the structure, which DFT may not use (10 atoms): 8 s on 4 vCPUs (AMD EPYC).", "r²SCAN single point, 3 runs (10 atoms): from 11 s (30 k-points, spin-polarised) to 19 s (120 k-points, spin-polarised, light settings) on 4 vCPUs (Intel Xeon), summing to 42 s.", "r²SCAN single point (10 atoms, 432 k-points): 11 s on 16 vCPUs (Intel Xeon).", "r²SCAN relaxation, 2 runs (10 atoms): 8 s (160 k-points, 5 steps) and 15 s (432 k-points, 4 steps) on 16 vCPUs (Intel Xeon).", "r²SCAN single point with band energies (10 atoms, 243 k-points, bands at 152 k-points): 18 s on 16 vCPUs (Intel Xeon).", "r²SCAN single point with density of states (10 atoms, 100 k-points, 800-point k-mesh for the density of states): 15 s on 16 vCPUs (Intel Xeon).", "r²SCAN+SOC single point with density of states (10 atoms, 100 k-points, 800-point k-mesh for the density of states): 40 s on 16 vCPUs (Intel Xeon).", "Together these used 32 vCPU-minutes."]}}